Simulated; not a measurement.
{"conductor": "W (bcc)", "boundary": "Σ13 (510)[001] symmetric tilt boundary", "disorientation_deg": 22.6, "series": ["The resistance of grain boundaries in W (bcc): symmetric tilt about [001]", "The resistance of the Σ13 (510)[001] symmetric tilt boundary in cubic conductors"], "method": "Landauer transmission at zero bias between two semi-infinite perfect crystals, from plane-wave PAW DFT in our DFT code, in r²SCAN, PBEsol, LAK (the meta-GGA of Lebeda, Aschebrock and Kümmel) and PBEsol+SOC (with spin–orbit coupling), all on one structure. The junction's potential comes from a slab of 80 atoms, with about 15 Å or more of each crystal, k-points that span 38 Å or more, a Gaussian smearing of 0.1 eV and no search for lower electronic states. The program then solved that slab again with Fermi–Dirac occupations at 300 K, on k-points that it chose for an error of 1% in the resistance (157 inequivalent ones in r²SCAN, where the table of runs counts the first run's). Each crystal's potential comes from a bulk run of its own. The plane waves fade out smoothly around 330 eV in r²SCAN, 330 eV in PBEsol, 570 eV in LAK and 330 eV in PBEsol+SOC. The conductance per area, G, is averaged over the electrons' energies at 300 K, with the atoms at rest, and is summed over 1,052 inequivalent k-points in r²SCAN, which the program refined. With G₁ and G₂ the perfect crystals' ballistic conductances, the specific resistance is 1/G − (1/G₁ + 1/G₂)/2, a formula that takes the arriving electrons' directions to be randomised. 1 fΩ m² is 10⁻¹⁵ Ω m².", "structure_found_by": "The clean boundary is flat, ordered and at 0 K. 2,259 trials on interatomic potentials, ranked by the learned potential PET-MAD, proposed its forms. r²SCAN relaxed the best in a periodic bicrystal, whose boundaries are about 13 Å apart, and this is the lowest that ended soundly, or the simplest that ties with it. It was then set between two perfect crystals at r²SCAN's lattice, which were held at the offset of that bicrystal's grains, and r²SCAN relaxed the 20 Å between them again, in a slab with about 7 Å or more of each.", "tests": "On 15 ordered grain boundaries in 11 conductors, 25 Å of each crystal in the slab changed the resistance by at most 0.5%. Relaxing a region about 10 Å thicker around each of those boundaries changed its resistance by at most 2%. As a second code, SIESTA with TBtrans repeated 200 of our smaller ordered boundaries in PBEsol, on the same structures and by the same formula. Of those, 95 had a guest, and 183 were drawn at random. It gave no result on 2 more. Our DFT code's whole resistance differed from SIESTA's by a median 1.3%, and by at most 20%.", "lab_check": "This method missed its lab check. As a share of what measured polycrystals show for each boundary crossed, which is itself uncertain by up to twofold, the median resistance of clean coincidence boundaries was about 90% in Al, 20% in Cu and 20% in Ni. Against less certain measurements it was about 50% in Au and 80% in Mo. Aluminium's coherent twin resisted 9 times as much as in its one measurement, in each of two programs. Earlier studies by this method missed too, as real boundaries in bulk metals resisted more than the calculated ones.", "results": {"r²SCAN": {"specific_resistance_fOhm_m2": 0.774, "conductance_per_fOhm_m2": 0.5233, "perfect_crystal's_ballistic_conductance_per_fOhm_m2": 0.88, "percent_of_channels_reflected": 40.5, "program's_estimate_of_the_k_sum's_error_in_the_conductance_percent": 0.7}, "PBEsol": {"specific_resistance_fOhm_m2": 0.733, "conductance_per_fOhm_m2": 0.563, "perfect_crystal's_ballistic_conductance_per_fOhm_m2": 0.959, "percent_of_channels_reflected": 41.3, "program's_estimate_of_the_k_sum's_error_in_the_conductance_percent": 0.6}, "LAK": {"specific_resistance_fOhm_m2": 0.863, "conductance_per_fOhm_m2": 0.4649, "perfect_crystal's_ballistic_conductance_per_fOhm_m2": 0.776, "percent_of_channels_reflected": 40.1, "program's_estimate_of_the_k_sum's_error_in_the_conductance_percent": 0.6}, "PBEsol+SOC": {"specific_resistance_fOhm_m2": 0.927, "conductance_per_fOhm_m2": 0.4637, "perfect_crystal's_ballistic_conductance_per_fOhm_m2": 0.813, "percent_of_channels_reflected": 43.0, "program's_estimate_of_the_k_sum's_error_in_the_conductance_percent": 0.7}}, "range_across_methods_as_percent_of_their_mean": 23.5, "resistivity_that_one_such_boundary_across_a_line_every_10_nm_would_add_uOhm_cm": {"r²SCAN": 7.74, "PBEsol": 7.33, "LAK": 8.63, "PBEsol+SOC": 9.27}, "copper_calculated_likewise": {"boundary": "Σ5 (210)[001] symmetric tilt boundary", "specific_resistance_fOhm_m2": {"r²SCAN": 0.142, "PBEsol": 0.14, "LAK": 0.146}, "this_boundary's_over_that": {"r²SCAN": 5.5, "PBEsol": 5.2, "LAK": 5.9}}, "the_boundary": {"about": "In r²SCAN, for the clean boundary in the periodic bicrystal. A bond joins atoms within 3.83 Å. An atom is disturbed if its neighbours lie, as a root mean square, over a tenth of the shortest bond from their places in either grain.", "lattice_constants_A": [3.169, 3.169, 3.169], "energy_J_m2": 2.472, "excess_volume_A3_per_A2": 0.27, "repeat's_area_A2": 25.6, "the_boundary's_plane_is": "a mirror", "disturbed_atoms_per_nm2": 23.4, "net_bonds_missing_per_nm2": 11.7, "shortest_distances_A": {"bicrystal": {"W–W": 2.57}, "bulk": {"W–W": 2.74}}}, "its_electrons": {"method": "r²SCAN", "percent_reflected_at_0.15_eV_below_the_Fermi_level_at_it_and_0.15_eV_above": [43, 40, 41], "least_and_most_Bader_charge_e": {"between_the_crystals": {"W": [-0.07, 0.11]}, "in_the_lower_crystal": {"W": 0.0}}}, "structure": {"repeat_in_the_plane_A": [[3.169, 0.0, 0.0], [-1.5845, 8.0794, 0.0]], "lower_crystal": {"fills_the_heights_below_A": 3.241, "vectors_A": [[3.169, 0.0, 0.0], [1.5845, 8.0794, 0.0], [0.0, -3.1074, 0.6215]], "atoms_A": [["W", -0.792, 4.04, 6.659]]}, "atoms_between_A": [["W", 2.377, 3.417, 3.551], ["W", 2.377, 0.309, 4.169], ["W", 0.792, 5.28, 4.795], ["W", 0.792, 2.176, 5.418], ["W", -0.792, 7.143, 6.032], ["W", -0.792, 4.041, 6.665], ["W", 2.377, 0.928, 7.267], ["W", 0.792, 5.896, 7.921], ["W", 0.792, 2.807, 8.526], ["W", -0.792, 7.747, 9.104], ["W", -0.792, 4.66, 9.812], ["W", 2.377, 1.57, 10.315], ["W", 0.792, 6.456, 11.066], ["W", 0.792, 3.467, 11.69], ["W", 0.792, 0.246, 12.035], ["W", -0.792, 5.29, 13.318], ["W", 2.377, 2.077, 13.318], ["W", 0.792, 0.246, 14.601], ["W", 0.792, 3.467, 14.946], ["W", 0.792, 6.456, 15.57], ["W", 2.377, 1.57, 16.322], ["W", -0.792, 4.66, 16.825], ["W", -0.792, 7.747, 17.532], ["W", 0.792, 2.807, 18.11], ["W", 0.792, 5.896, 18.716], ["W", 2.377, 0.928, 19.37], ["W", -0.792, 4.041, 19.972], ["W", -0.792, 7.143, 20.605], ["W", 0.792, 2.176, 21.219], ["W", 0.792, 5.28, 21.842], ["W", 2.377, 0.309, 22.467], ["W", 2.377, 3.417, 23.086]], "upper_crystal": {"fills_the_heights_above_A": 23.395, "vectors_A": [[-3.169, 0.0, 0.0], [-1.5845, -8.0794, 0.0], [0.0, 3.1074, 0.6215]], "atoms_A": [["W", -0.792, 4.04, 19.977]]}}, "run_times": ["r²SCAN relaxation between two leads, in our DFT code (54 atoms): 9 s on one H200.", "r²SCAN transmission in our DFT code (80 atoms): 148 s on one H200.", "PBEsol transmission in our DFT code (80 atoms): 132 s on one H200.", "LAK transmission in our DFT code (80 atoms): 317 s on one H200.", "PBEsol+SOC transmission in our DFT code (80 atoms): 665 s on one H200."]}